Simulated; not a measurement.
{"material": "P4/mmm FeNi(101) on Cmcm TaB(001)", "family": "joints between two conductors", "design": {"substrate": "TaB", "film": "FeNi", "fit": 1}, "method": "One abrupt interface between two stoichiometric slabs in vacuum, at 0 K, with the film strained to the substrate. Indices are on the axes of each space group's standard setting. Each crystal was relaxed beforehand in r²SCAN+rVV10 in VASP. The learned potential PET-MAD ranked its faces and endings, and with D3 chose the arrangement, and but for magnetic metals and some other magnets set the film's thinning and inner displacements and each slab's far face, which DFT holds as they are. r²SCAN+rVV10 in our DFT code (PAW, 480 eV, dipole correction) relaxed up to 6 Å on each side of the interface, and the same atoms of each slab alone, for up to three pairs of endings. The values are those of the pair with the highest work of separation less the cost of its two cuts, which is the potential's less what the bare slabs gain in DFT.", "check_against_measurements": {"summary": "The works were compared with published values for 30 pairs. The 6 pairs of solid elements, whose values rest on estimated surface energies, were 0.27 J/m² off (root mean square), but the 24 of a metal on a carbide, nitride or boride, mostly measured as liquid drops and then raised by 28% (the median by which the solid metals' calculated surface energies exceed their liquids' measured surface tensions), were 1.3 J/m² too high on average, and their differences hardly beat predicting none (1.15 against 1.26 J/m²). The work functions of 41 faces, nearly all of elements, were 0.31 eV off, and 0.11 eV too low on average. Works between other compounds, and the distance, are unchecked. About a fifth of the library was added after this comparison: most of its magnets, ordered alloys and semimetals, every crystal of over 24 atoms, and those with Pr, Nd or a noble gas.", "properties": {"work of separation": {"bar": "missed, with an error in a change of 1.18 J/m², against a bar of 0.45 and 1.44 for predicting no change", "least_change_taken_as_resolved": "1.45 J/m²"}, "contact potential": {"bar": "missed, with an error in a change of 0.41 eV, against a bar of 0.30 and 0.82 for predicting no change", "least_change_taken_as_resolved": "0.45 eV"}}}, "warnings": ["r²SCAN often makes a magnetic metal's moments too large, as it may FeNi's.", "Nothing tests how far the two crystals would react in time, or whether this interface could be grown. Other faces, endings or oxygen contents can give very different values."], "substrate": {"formula": "TaB", "space_group": "Cmcm", "lattice_lengths_A": [3.273, 8.664, 3.15], "face": "(001)", "cells_in_the_ending": 1, "outer_planes_before_relaxing": "TaB, TaB at 1.6 Å", "on_the_relaxed_bare_face": "each element's outermost atom lies at a depth of 0.0 Å for Ta and 0.0 Å for B", "bare_work_function_eV": 3.72}, "film": {"formula": "FeNi", "space_group": "P4/mmm", "lattice_lengths_A": [2.498, 2.498, 3.536], "face": "(101)", "cells_in_the_ending": 1, "outer_planes_before_relaxing": "FeNi, FeNi at 2.0 Å", "on_the_relaxed_bare_face": "each element's outermost atom lies at a depth of 0.0 Å for Fe and 0.1 Å for Ni", "note": "The lattice lengths are the unstrained crystal's, and the bare levels the strained film's.", "bare_work_function_eV": 5.06}, "fit": "4 cells of FeNi(101) on 3 of TaB(001), with [1-2-1] along [310], in 42.5 Å² and 96 atoms; the film is strained by +0.1% and −1.7% in the plane and +0.9% along its normal", "values": {"work_of_separation_J_per_m2": 4.73, "shortest_distance_across_A": 2.08, "contact_potential_eV": 1.34}, "standard_errors": {}, "definitions": {"work_of_separation_J_per_m2": "The energy to part the interface into two relaxed slabs, with the film still strained.", "shortest_distance_across_A": "The shortest distance between an atom of the substrate and one of the film.", "contact_potential_eV": "The film's work function less the substrate's, on the bare faces that join."}, "search": ["the learned potential PET-MAD, with D3's dispersion, relaxed 32 placings, and has a work of separation of 5.16 J/m² for this one", "TaB ends, before relaxing and in one cell of its face, in TaB, TaB at 1.6 Å", "FeNi ends, before relaxing and in one cell of its face, in FeNi, FeNi at 2.0 Å", "FeNi's (101) is (111) on the fcc-like axes that are often used for it", "the potential has no spin, and was given Cr in place of Fe", "in the search, magnetic FeNi kept its bulk's structure throughout"], "other_endings": [], "bonding": "shortest distance across 2.08 Å (Fe–B, the film's atom first); contacts within 1.17 times their covalent radii and 0.7 Å of both atoms' shortest: Fe–B 11.8 per nm² at 2.08–2.29 Å, Ni–Ta 14.1 per nm² at 2.42–2.88 Å, Fe–Ta 11.8 per nm² at 2.84–2.94 Å", "magnetism": ["bulk FeNi is ferromagnetic, with 2.9 µB on Fe and 0.7 µB on Ni and 3.5 µB for each formula unit, which came lowest from 10 collinear starts in VASP's r²SCAN before it was relaxed, by 135 meV for each magnetic atom; longer and non-collinear orders weren't tried, and the real crystal's may differ", "in our DFT code's spheres, which differ from VASP's, its magnetic atoms nearest the interface have 2.6 to 2.9 µB on Fe and 0.6 to 0.7 µB on Ni, against 3.1 µB on Fe and 0.8 µB on Ni at the bare face; inside the slab they have 2.9 µB on Fe and 0.8 µB on Ni", "with spins started as in the bulk, the joined cell has 84.0 µB, and its parts 85.9"], "moments_of_the_structures_atoms_bohr_magnetons": [0.0, -0.0, -0.0, 0.0, -0.0, 0.0, 0.0, 0.0, 0.0, -0.0, 0.0, 0.0, 0.01, -0.0, -0.05, -0.03, 0.0, 0.0, -0.0, 0.0, -0.0, 0.0, 0.0, 0.0, 0.0, 0.0, 0.0, 0.0, 0.03, -0.0, -0.05, -0.03, 0.0, -0.0, -0.0, -0.0, -0.0, 0.0, -0.0, 0.0, 0.0, -0.0, 0.0, -0.0, 0.01, -0.0, -0.03, -0.02, 3.08, 0.79, 2.94, 0.79, 2.88, 0.75, 2.91, 0.82, 2.92, 0.75, 2.82, 0.66, 3.08, 0.79, 2.93, 0.79, 2.9, 0.75, 2.85, 0.82, 2.94, 0.74, 2.87, 0.67, 3.08, 0.79, 2.94, 0.79, 2.87, 0.75, 2.95, 0.77, 2.89, 0.83, 2.64, 0.6, 3.08, 0.79, 2.93, 0.79, 2.88, 0.75, 2.91, 0.78, 2.93, 0.82, 2.83, 0.6], "structure": {"cell_A": [[4.909, 4.332, 0.0], [-4.909, 4.332, 0.0], [0.0, 0.0, 38.4]], "symbols": "Ta B Ta B Ta B Ta B Ta B Ta B Ta B Ta B Ta B Ta B Ta B Ta B Ta B Ta B Ta B Ta B Ta B Ta B Ta B Ta B Ta B Ta B Ta B Ta B Fe Ni Fe Ni Fe Ni Fe Ni Fe Ni Fe Ni Fe Ni Fe Ni Fe Ni Fe Ni Fe Ni Fe Ni Fe Ni Fe Ni Fe Ni Fe Ni Fe Ni Fe Ni Fe Ni Fe Ni Fe Ni Fe Ni Fe Ni Fe Ni", "substrate_atoms": 48, "positions_from_the_learned_potential_A": [[1.64, 5.53, 7.56], [-3.27, 3.91, 7.62], [0.0, 7.4, 9.05], [-0.0, 4.88, 9.13], [1.64, 5.59, 10.68], [-3.27, 3.81, 10.68], [-0.0, 7.4, 12.25], [-0.0, 4.85, 12.25], [1.64, 5.59, 13.82], [-3.27, 3.81, 13.82], [0.0, 7.4, 15.39], [-0.0, 4.85, 15.39], [1.63, 5.57, 16.99], [-3.26, 3.82, 16.96], [0.04, 7.36, 18.45], [-0.06, 4.88, 18.61], [-1.64, 5.53, 7.56], [3.27, 3.91, 7.62], [1.64, 3.07, 9.05], [-3.27, 4.88, 9.13], [-1.64, 5.59, 10.68], [3.27, 3.81, 10.68], [1.64, 3.07, 12.25], [-3.27, 4.85, 12.25], [-1.64, 5.59, 13.82], [3.27, 3.81, 13.82], [1.64, 3.07, 15.39], [-3.27, 4.85, 15.39], [-1.63, 5.59, 16.98], [3.27, 3.8, 17.0], [1.59, 3.03, 18.45], [-3.21, 4.87, 18.6], [0.0, 1.2, 7.56], [0.0, 3.91, 7.62], [-1.64, 3.07, 9.05], [3.27, 4.88, 9.13], [-0.0, 1.26, 10.68], [-0.0, 3.81, 10.68], [-1.64, 3.07, 12.25], [3.27, 4.85, 12.25], [-0.0, 1.26, 13.82], [-0.0, 3.81, 13.82], [-1.64, 3.07, 15.39], [3.27, 4.85, 15.4], [0.01, 1.24, 17.0], [-0.01, 3.82, 16.96], [-1.63, 3.02, 18.48], [3.27, 4.83, 18.55], [0.85, 4.39, 30.84], [2.08, 2.23, 30.84], [0.85, 2.95, 28.78], [2.08, 5.12, 28.78], [0.85, 1.51, 26.72], [2.08, 3.67, 26.72], [0.85, 4.4, 24.66], [2.08, 2.23, 24.66], [0.85, 2.96, 22.6], [2.08, 5.12, 22.6], [0.85, 1.51, 20.54], [2.08, 3.68, 20.54], [3.3, 4.39, 30.84], [-0.38, 6.56, 30.84], [3.3, 2.95, 28.78], [-0.38, 0.78, 28.78], [-1.61, 5.84, 26.72], [-0.38, 8.01, 26.72], [3.3, 4.4, 24.66], [-0.38, 6.56, 24.66], [3.3, 2.96, 22.6], [-0.38, 0.79, 22.6], [-1.61, 5.85, 20.54], [-0.38, 8.01, 20.54], [-1.61, 4.39, 30.84], [-0.38, 2.23, 30.84], [-1.61, 2.95, 28.78], [-0.38, 5.12, 28.78], [-1.61, 1.51, 26.72], [-0.38, 3.67, 26.72], [-1.61, 4.4, 24.66], [-0.38, 2.23, 24.66], [-1.61, 2.96, 22.6], [-0.38, 5.12, 22.6], [-1.61, 1.51, 20.54], [-0.38, 3.68, 20.54], [-4.06, 4.39, 30.84], [2.08, 6.56, 30.84], [0.85, 7.28, 28.78], [-2.83, 5.12, 28.78], [0.85, 5.84, 26.72], [-2.83, 3.67, 26.72], [-4.06, 4.4, 24.66], [2.08, 6.56, 24.66], [0.85, 7.29, 22.6], [-2.83, 5.12, 22.6], [0.85, 5.85, 20.54], [-2.83, 3.68, 20.54]], "relaxed_positions_A": [[1.64, 5.53, 7.56], [-3.27, 3.91, 7.62], [0.0, 7.4, 9.05], [-0.0, 4.88, 9.13], [1.64, 5.59, 10.68], [-3.27, 3.81, 10.68], [0.0, 7.4, 12.25], [0.0, 4.85, 12.25], [1.63, 5.59, 13.83], [-3.27, 3.82, 13.83], [-0.0, 7.41, 15.41], [-0.01, 4.85, 15.4], [1.61, 5.6, 16.99], [-3.27, 3.8, 16.99], [0.0, 7.45, 18.57], [-0.05, 4.83, 18.52], [-1.64, 5.53, 7.56], [3.27, 3.91, 7.62], [1.64, 3.07, 9.05], [-3.27, 4.88, 9.13], [-1.64, 5.59, 10.68], [3.27, 3.81, 10.68], [1.64, 3.07, 12.25], [-3.27, 4.85, 12.25], [-1.64, 5.59, 13.83], [3.27, 3.82, 13.83], [1.64, 3.08, 15.41], [-3.27, 4.86, 15.4], [-1.63, 5.6, 17.0], [3.27, 3.8, 16.98], [1.64, 3.1, 18.56], [-3.22, 4.84, 18.52], [0.0, 1.2, 7.56], [0.0, 3.91, 7.62], [-1.64, 3.07, 9.05], [3.27, 4.88, 9.13], [-0.0, 1.26, 10.68], [-0.0, 3.81, 10.68], [-1.64, 3.07, 12.25], [3.27, 4.85, 12.25], [0.0, 1.26, 13.83], [0.0, 3.82, 13.83], [-1.64, 3.08, 15.4], [3.27, 4.86, 15.4], [0.02, 1.27, 17.0], [-0.0, 3.8, 16.99], [-1.64, 3.01, 18.51], [3.26, 4.86, 18.42], [0.86, 4.15, 30.88], [2.09, 1.98, 30.88], [0.86, 2.7, 28.82], [2.09, 4.87, 28.82], [0.86, 1.26, 26.76], [2.09, 3.43, 26.76], [0.85, 4.22, 24.7], [2.07, 2.02, 24.74], [0.76, 2.7, 22.73], [2.09, 4.88, 22.65], [0.76, 1.08, 20.37], [2.12, 3.15, 20.94], [3.31, 4.15, 30.88], [-0.37, 6.31, 30.88], [3.31, 2.7, 28.82], [-0.37, 0.54, 28.82], [-1.6, 5.59, 26.76], [-0.37, 7.76, 26.76], [3.31, 4.23, 24.76], [-0.35, 6.35, 24.74], [3.31, 2.69, 22.88], [-0.37, 0.55, 22.66], [-1.61, 5.48, 20.01], [-0.41, 7.46, 20.96], [-1.6, 4.15, 30.88], [-0.37, 1.98, 30.88], [-1.6, 2.7, 28.82], [-0.37, 4.87, 28.82], [-1.6, 1.26, 26.76], [-0.37, 3.43, 26.76], [-1.59, 4.21, 24.63], [-0.38, 2.04, 24.72], [-1.59, 2.71, 22.59], [-0.37, 4.98, 22.45], [-1.59, 0.94, 20.46], [-0.31, 3.36, 20.58], [-4.05, 4.15, 30.88], [2.09, 6.31, 30.88], [0.86, 7.04, 28.82], [-2.82, 4.87, 28.82], [0.86, 5.59, 26.76], [-2.82, 3.43, 26.76], [-4.04, 4.22, 24.71], [2.1, 6.37, 24.72], [0.96, 7.03, 22.74], [-2.82, 4.97, 22.48], [0.96, 5.42, 20.32], [-2.89, 3.36, 20.61]], "largest_force_eV_per_A": 0.06}, "run_times": ["structure search with the learned potential PET-MAD and D3 (96 atoms): 124 s on 16 vCPUs (AMD EPYC).", "r²SCAN+rVV10 relaxation of a slab in our DFT code, 3 runs (48 to 96 atoms): 79 to 2,928 s each on 16 vCPUs (AMD EPYC).", "r²SCAN+rVV10 single point of a slab in our DFT code (96 atoms): 622 s on 60 vCPUs (Intel Xeon).", "r²SCAN+rVV10 single point of a slab in our DFT code, 2 runs (48 atoms): 31 to 169 s each on 16 vCPUs (AMD EPYC, Intel Xeon)."]}